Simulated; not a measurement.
{"formula": "Ba2CaTeO6", "space_group": "Fm-3m", "property": "band gap under pressure", "method": {"name": "r²SCAN, from cells of slightly less and more volume with the shape and atoms relaxed, at 0 K", "program": "dft", "known_error": "In our tests of r²SCAN on nine mostly stiff crystals without moments, the gap's dE/d ln V was on average 1.0 eV from the measured one and its dE/dP 7 meV per GPa, though a soft crystal's error per GPa can be many times that."}, "notes": ["The slopes leave out spin–orbit coupling, which can change them.", "The remaining notes are on the crystal's structure and ground state.", "The gap in r²SCAN is typically 20 to 30% too narrow, by our tests."], "structure": {"cell": {"a": 8.41}, "sites": [["Ba", "8c", 0.25, 0.25, 0.25], ["Ca", "4a", 0, 0, 0], ["Te", "4b", 0.5, 0.5, 0.5], ["O", "24e", 0.2705, 0, 0]], "relaxed_in": "r²SCAN", "starting_structure": "a calculated one from the Materials Project"}, "values": {"gap_slope_with_pressure_meV_per_GPa": 75.3, "gap_slope_with_log_volume_eV": -8.86, "least_direct_gap_slope_with_log_volume_eV": -8.86, "hydrostatic_bulk_modulus_GPa": 118}, "ground_state": {"method": "r²SCAN", "program": "dft", "energy_above_hull_meV_per_atom": 0, "band_gap_eV": 4.17, "band_gap_with_spin_orbit_eV": 4.18, "magnetic_order": "none"}, "notes_on_the_results": {"notes": ["With 2% less and more volume (steps of 0.02 in ln V), and the shape and atoms relaxed, the pressure changes by +2.47 and −2.24 GPa, which is a bulk modulus of 118 GPa.", "The r²SCAN gap changes by +181 meV when squeezed and by −174 meV when stretched, so dE/d ln V is −8.86 eV and dE/dP is 75.3 meV per GPa.", "The gap stays direct, so the least direct gap has nearly the same slope."]}, "run_times": {"this_property": ["r²SCAN relaxation in a fixed cell, 3 runs (10 atoms, 7×7×7 k-mesh): from 4 s (1 step) to 22 s (3 steps) on 4 vCPUs (AMD EPYC), summing to 33 s.", "r²SCAN single point with band energies, 3 runs (10 atoms, 4×4×4 k-mesh, bands at 22 k-points): 5 to 6 s each on 4 vCPUs (AMD EPYC), summing to 16 s.", "Together these used 3.3 vCPU-minutes."]}}